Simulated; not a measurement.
{"formula": "BiInS3", "space_group": "Pnma", "property": "point defect", "of": {"defect": "Bi on In's site"}, "method": {"name": "DD-RSH-CAM supercell at one k-point, with the atoms held where r²SCAN+rVV10 left them after a search in PBEsol, and corrected for its size", "program": "VASP 6.6.1, with our DFT code for the band gap and the permittivities, and pydefect 0.10.1 for the correction", "known_error": "This sort of defect wasn't checked systematically, but donors' levels deeper than 0.1 eV were 0.4 eV from measured ones on average, and anion vacancies' 0.2 eV."}, "notes": ["Charges from +2 to 0 were calculated, in a supercell of 60 atoms whose images lie 10.1 Å apart. There, at one mean-value k-point, away from Γ, VASP relaxed eight defect structures with PBEsol, and then, with r²SCAN+rVV10, the best at each charge that the defect held. A relaxation stops, often at its first step in the second functional, once it is predicted to gain under 4 meV more in the first or 8 meV in the second, and that gain is counted. One that runs out of steps may have up to 50 meV left. The size correction (after Kumagai and Oba) uses a static permittivity of 18 to 35 by axis.", "Only the nearest neighbours are listed, so longer bonds may be left out.", "The remaining notes are on the crystal's structure and ground state.", "Without spin–orbit coupling, the gap in r²SCAN+rVV10 of a compound of Pb, Bi or Po can be far wider than the real one, as it is in PbTe and Bi₂Te₃.", "With spin–orbit coupling a gap in r²SCAN+rVV10 is usually too narrow, so it needn't be nearer the real one than the gap without."], "caution": "Some of these results are doubtful; see the notes after them.", "structure": {"cell": {"a": 9.333, "b": 3.903, "c": 13.11}, "sites": [["Bi", "4c", 0.0166, 0.25, 0.155], ["In", "4c", 0.1571, 0.25, 0.5428], ["S", "4c", 0.1605, 0.25, 0.9776], ["S", "4c", 0.3053, 0.25, 0.7095], ["S", "4c", 0.4965, 0.25, 0.1153]], "relaxed_in": "r²SCAN+rVV10", "starting_structure": "a calculated one from the Alexandria database"}, "values": {"host_band_gap_eV": 2.29, "stable_charges": [2, 1, 0], "further_charges_may_be_stable": true, "transition_levels": [{"charges": "+2/+1", "above_valence_band_eV": 0.39, "below_conduction_band_eV": 1.9}, {"charges": "+1/0", "above_valence_band_eV": 0.66, "below_conduction_band_eV": 1.63}]}, "ground_state": {"method": "r²SCAN+rVV10", "program": "our DFT code", "energy_above_hull_meV_per_atom": 0, "magnetic_order": "none"}, "notes_on_the_results": {"notes": ["VASP then ran DD-RSH-CAM on three of the defect's structures and on the perfect cell, with the atoms held. Those are the states that were stable in r²SCAN or might become so, and the hybrid hasn't tested any other charge. The valence-band top is the perfect cell's highest level, moved by r²SCAN's step from its k-point to the true top, and the gap of 2.3 eV is DD-RSH-CAM's by our DFT code. These values leave out spin–orbit coupling, which narrows the ground state's gap by 0.32 eV. DD-RSH-CAM's share of exact exchange falls from 100% at short range to 11% at long range, which is the inverse of the crystal's electronic permittivity, and is half way between at 0.4 Å.", "As the Fermi level rises through the gap, the defect's charge goes from +2 to +1, then 0. (+2/+1) lies 0.39 eV above the valence-band top and 1.90 eV below the conduction-band bottom. (+1/0) lies 0.66 eV above the valence-band top and 1.63 eV below the conduction-band bottom. No negative state was found to be stable in the gap.", "Counting from the valence-band top, the study from r²SCAN+rVV10's energies, in HSE06's gap of 2.2 eV, has (+2/+1) at 0.35 eV; (+1/0) at 0.59 eV. That puts (+2/+1) 1.82 eV and (+1/0) 1.59 eV below HSE06's conduction-band bottom.", "At a charge of +2, it has 6 S at 2.62 to 2.76 Å, where In had 6 S at 2.56 to 2.73 Å. At a charge of +1, with one unpaired electron and 74% of the atoms' spin on six S, it has 6 S at 2.66 to 2.82 Å, where In had 6 S at 2.56 to 2.73 Å. At a charge of 0, it has 6 S at 2.71 to 2.88 Å, where In had 6 S at 2.56 to 2.73 Å.", "No run was made at a negative charge, since the search stops where PBEsol shows no level of the defect's own for more electrons, so such a state isn't ruled out.", "The remaining notes are on the crystal's structure and ground state.", "Learned potentials relaxed some other structures of this formula and put them higher, and DFT didn't calculate them, so one may still be lower."]}, "run_times": {"this_property": ["Our DFT code, r²SCAN DFPT permittivity and Born charges with their ground state (20 atoms, 36 k-points, further k-points of its own for the field's response): 36 s on 16 vCPUs (AMD EPYC).", "Our DFT code, RPA@r²SCAN dielectric matrix at one q-point with its ground state (20 atoms, 2 k-points, 1,992 empty bands, 150 eV screening cutoff): 96 s on 16 vCPUs (AMD EPYC).", "Our DFT code, DD-RSH-CAM single point (20 atoms, 24 k-points): 79 s on 32 vCPUs (AMD EPYC).", "Our DFT code, DD-RSH-CAM's screened stand-in single point with band energies (20 atoms, 24 k-points, bands at 3 k-points): 2.1 min on 32 vCPUs (AMD EPYC).", "Our DFT code, r²SCAN single point, 2 runs (20 atoms): 10 s (20 k-points) and 20 s (84 k-points) on 4 vCPUs (AMD EPYC).", "Our DFT code, r²SCAN single point with band energies, 2 runs (20 atoms, 20 k-points): 10 s (bands at 32 k-points) and 13 s (bands at 67 k-points) on 16 vCPUs (AMD EPYC).", "Our DFT code, r²SCAN single point with band energies, 3 runs (20 atoms): from 15 s (20 k-points, bands at 10 k-points) to 16 s (20 k-points, bands at 17 k-points) on 4 vCPUs (AMD EPYC), summing to 46 s.", "Our DFT code, HSE06 single point with band energies (20 atoms, 24 k-points, bands at 3 k-points): 90 s on 32 vCPUs (AMD EPYC).", "Our DFT code, r²SCAN DFPT Γ-point phonons, permittivity and Born charges with their ground state (20 atoms, 36 k-points, further k-points of its own for the field's response): 70 s on 16 vCPUs (AMD EPYC).", "pydefect, finite-size charge corrections, 7 runs: 2 to 3 s each on 4 vCPUs (AMD EPYC), summing to 15 s.", "Its runs, timed or not, include those on the perfect crystal, and the semilocal search for the defect's structures."]}}